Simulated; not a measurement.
{"formula": "Fr2PaI6", "space_group": "Fm-3m", "property": "refractive index and optical absorption", "method": {"name": "r²SCAN+rVV10 by independent particles, moved to HSE06's gap, without excitons, local fields, phonons or spin–orbit coupling", "program": "dft", "known_error": "We have no test on magnets, and in our tests on 54 other crystals with direct gaps over 1.2 eV, it missed the refractive index measured below the gap by 3% on average."}, "notes": ["Spin–orbit coupling, which is left out, splits a partly filled f shell, and may change the gap and this spectrum markedly.", "The onsets share the error of HSE06's gap. We have no test on such magnets, and in our tests on four magnetic dioxides of actinides HSE06 missed the measured gap by 0.3 eV on average.", "The remaining notes are on the crystal's structure and ground state.", "Nearly all the compounds of Fr from which the hull is built are copies of like elements' compounds, so a missing competing phase is likelier than usual.", "Few compounds of Pa have been made, so a missing competing phase is likelier than usual.", "A partly filled 5f shell has several states in r²SCAN, and a calculation can end in one that is up to 0.1 eV per atom above the lowest, with another gap and another ranking of the magnetic orders.", "r²SCAN puts the filled 5f levels of protactinium too high and the empty ones too low, so the real gap may be much wider than r²SCAN's, as it was by 1.5 to 2 eV in our tests of three dioxides.", "With spin–orbit coupling a gap in r²SCAN+rVV10 is usually too narrow, so it needn't be nearer the real one than the gap without.", "r²SCAN+rVV10 can choose the wrong magnetic order, or give one to a crystal that really has none."], "caution": "Some of these results are doubtful; see the notes after them.", "structure": {"cell": {"a": 11.926}, "sites": [["Fr", "8c", 0.25, 0.25, 0.25], ["Pa", "4a", 0, 0, 0], ["I", "24e", 0.2536, 0, 0]], "relaxed_in": "r²SCAN+rVV10", "starting_structure": "a guess, made by putting other elements into another crystal's structure, with its cell estimated from like compounds, by learned potentials and a fit to DFT's volumes"}, "values": {"refractive_index_at_long_wavelengths": 1.88, "electronic_permittivity": 3.54, "refractive_index_at_589_nm": 1.92, "abbe_number": 29, "onset_of_direct_absorption_at_1_per_μm_eV": 4.2, "onset_above_band_gap_eV": 0.99, "onset_of_direct_absorption_at_10_per_μm_eV": 5.19, "direct_absorption_at_589_nm_per_μm": 0, "efficiency_of_an_ideal_solar_cell_0.5_μm_thick_by_direct_absorption_percent": 0.1}, "ground_state": {"method": "r²SCAN+rVV10", "program": "dft", "energy_above_hull_meV_per_atom": 0, "magnetic_order": "antiferromagnetic"}, "notes_on_the_results": {"notes": ["Every transition is moved up by 2.07 eV, which makes the least direct gap 3.21 eV, as in HSE06. That is also its band gap.", "The transition across r²SCAN+rVV10's least direct gap is forbidden or nearly so: its Kane energy 2|p|²/m is under 0.01 eV. The first transition at that point whose mean Kane energy is 1 eV or more lies 3.02 eV higher.", "Direct absorption that is under 1 per μm, but can still matter in a thick piece, begins at the least direct gap of 3.21 eV.", "The polarisations' onsets lie close together: their spread, from where one reaches 1 per μm to where all do, is 0.04 eV.", "Up to 10 eV, the mean ε₂, smoothed by 0.1 eV, has peaks of 0.22 at 4.4 eV, 4.0 at 6.5 eV and 6.9 at 9.4 eV.", "The shift exceeds the gap that it corrects, so the strength of the absorption near the edge is uncertain. Where that absorption is strong, the index is uncertain too, even at long wavelengths. In a magnet one shift for all transitions is crude, and those within an ion's own shell, which colour many such crystals, are missing. With Pa, spin–orbit coupling could lower the edge by anything from almost nothing to about 1.2 eV, and no value from this spectrum is corrected for that. If p, d or f levels of Pa and I form a band edge, spin–orbit coupling mixes them, which can brighten a weak or forbidden transition, though not one that parity forbids. r²SCAN+rVV10 misplaces the f levels of Pa, so the transitions from or to them are unreliable.", "The order of its spins splits polarisations that the given structure makes alike, so the spread of the onsets is unsure, and the birefringence may owe something to that order.", "The remaining notes are on the crystal's structure and ground state.", "The ground state's moments on protactinium are the spins alone, without the orbital moments that spin–orbit coupling brings. The real moments on protactinium, and their order, may be quite different, or they may vanish.", "The spins lie 8.4 Å or more apart and hardly couple, so they would be paramagnetic at all but the lowest temperatures.", "The ground state's band edges weren't searched for again with spin–orbit coupling, so its gap with that may be too wide."]}, "run_times": {"this_property": ["HSE06 single point with band energies, 2 runs (18 atoms, 4 k-points, bands at 3 k-points, spin-polarised): 3.6 to 4.8 min each on 32 vCPUs (Intel Xeon).", "PBEsol+U single point, 2 runs (18 atoms, 4 k-points, spin-polarised): 24 to 29 s each on 4 vCPUs (Intel Xeon).", "PBEsol+U search for the lowest filling of the orbitals (18 atoms, 4 k-points, spin-polarised, light settings): 18 s on 4 vCPUs (Intel Xeon).", "r²SCAN+rVV10 single point with independent-particle optics, 2 runs (18 atoms, 64 k-points, spin-polarised): 70 s (1 k-point for the optics, 58 empty bands) and 49 min (162 empty bands, k·p interpolation between the k-points) on 16 vCPUs (Intel Xeon).", "Together these used 18 vCPU-hours."]}}